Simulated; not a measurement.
{"formula": "HfTa(AsO4)3", "space_group": "R3c", "property": "large polarons", "method": {"name": "r²SCAN, by Fröhlich's model and Feynman's solution of it, from the band masses, the Born charges and the vibrations at Γ", "program": "dft", "known_error": "In our tests on six simple semiconductors and halides, the electrons' coupling lay within 20% of the value that follows from measurements in five (listed by Devreese, arXiv:cond-mat/0004497) and was half of it in CuCl (whose measured phonon we took from memory), and holes, edges of d or f bands and compounds of Pb, Bi or Po weren't tested."}, "notes": ["Spin–orbit coupling is left out. Where an edge is made of the levels of Hf or Ta or As, other than s levels, it can change that carrier's mass severalfold, and the other values change with the mass.", "Masses are in electron masses, at the polar phonons' energy from each band edge, and α is the Fröhlich coupling. The model leaves out short-range forces, which can trap a carrier whatever its α.", "Here k is in the reciprocal vectors of the cell that is given.", "The remaining notes are on the crystal's structure and ground state.", "In a wide-gap oxide of Ti, V, Nb, Ta, Mo or W, the gap in r²SCAN is typically 0 to 15% below the measured edge of absorption, by our tests."], "caution": "Some of these results are doubtful; see the notes after them.", "values": {"electron_frohlich_coupling": null, "electron_polaron_binding_meV": null, "electron_polaron_mass_m_e": null, "hole_frohlich_coupling": null, "hole_polaron_binding_meV": null, "hole_polaron_mass_m_e": null, "mean_longitudinal_polar_phonon_meV": null}, "structure": {"cell": {"a": 9.027, "c": 23.809}, "sites": [["Hf", "6a", 0, 0, 0.0026], ["Ta", "6a", 0, 0, 0.2151], ["As", "18b", 0.0588, 0.3837, 0.2764], ["O", "18b", 0.0431, 0.2002, 0.5542], ["O", "18b", 0.0507, 0.196, 0.2624], ["O", "18b", 0.152, 0.469, 0.6232], ["O", "18b", 0.1899, 0.4666, 0.3326]], "relaxed_in": "r²SCAN", "starting_structure": "a guess, made by putting other elements into another crystal's structure, and relaxing or resizing it with learned potentials"}, "ground_state": {"method": "r²SCAN", "program": "dft", "energy_above_hull_meV_per_atom": 0, "magnetic_order": "none"}, "notes_on_the_results": {"notes": ["A vibration at Γ is too near zero to tell whether the crystal would distort. It lies at 21i cm⁻¹, and its kinetic energy is 86% O and 11% As.", "ε∞ is 3.05. What follows is for the undistorted crystal, and leaves out any vibration that stays imaginary with the long wave's own field. By the others, 1/ε∞ − 1/ε₀, as a mean over directions, is 0.229. The longitudinal polar modes that screen most lie between 41 and 126 meV. One mean stands for them only roughly. Of all this, only ε∞ counts as a value.", "Electrons, at the zone-boundary point k = (0, 0.5, 1): the conductivity mass is 1.6, and α uses ⟨√m⟩² = 1.6. Summed over the polar modes, α is 4.19, and with a mean phonon of 71 meV the length √(ħ/2mω) is 5.7 Å. The polaron is bound by 317 meV, and its mass is 4.6. So heavy a carrier, with so short a length, may really be a small polaron, which this model doesn't describe. None of these numbers for the electrons counts as a value, since the crystal may distort.", "Holes, at Γ: the conductivity mass is 5.8, and α uses ⟨√m⟩² = 6.4, over 2 bands. Summed over the polar modes, α is 8.29, and with a mean phonon of 71 meV the length √(ħ/2mω) is 2.9 Å. The polaron is bound by 727 meV, and its mass is 410. With the band's anisotropy, the coupling is taken to add to the polaron's mass as α = 9.21 would in a round band. The bands' mixing, which is left out, would make the polaron heavier. By direction and band, the masses run from about 1.9 to 27 or more, so one mass stands for them only roughly. The polaron's binding and mass are unsure, since so strongly coupled a carrier may well trap itself and hop, which a large polaron's model doesn't describe. None of these numbers for the holes counts as a value, since the crystal may distort."]}, "run_times": {"this_property": ["r²SCAN DFPT Γ-point phonons, permittivity and Born charges with their ground state (34 atoms, 16 k-points, further k-points of its own for the field's response): 58 s on 16 vCPUs (AMD EPYC).", "r²SCAN single point with band energies, 2 runs (34 atoms, 16 k-points): 84 s (bands at 56 k-points) and 1.8 min (bands at 98 k-points) on 16 vCPUs (Intel Xeon).", "Together these used 66 vCPU-minutes."]}}